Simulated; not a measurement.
{"material": "A free film of antipolar orthorhombic (Pbca) Hf0.5Zr0.5O2 with (001) faces, 6 layers of cations thick, at its crystal's own lattice, bare", "series": ["A free film of Hf0.5Zr0.5O2, about 1.5 nm thick, at its crystal's own lattice, bare. What changes is the phase and its face.", "A free film of Hf0.5Zr0.5O2 with faces that come from the fluorite cube's {100}, 6 layers of cations thick, at its crystal's own lattice, bare. What changes is the phase and its face.", "A free film of a compound in the phase antipolar orthorhombic (Pbca) with (001) faces, 6 layers of cations thick, at its crystal's own lattice, bare. What changes is the compound.", "A free film of antipolar orthorhombic (Pbca) Hf0.5Zr0.5O2 with (001) faces, at its crystal's own lattice, bare. What changes is the thickness.", "A free film of antipolar orthorhombic (Pbca) Hf0.5Zr0.5O2 with (001) faces, 6 layers of cations thick, bare. What changes is the strain.", "A free film of antipolar orthorhombic (Pbca) Hf0.5Zr0.5O2 with (001) faces, 6 layers of cations thick, at its crystal's own lattice, with both faces ended alike. What changes is the ending."], "method": "Plane-wave PAW DFT in VASP 6.6.1, with static nuclei and a 600 eV cutoff, on a neutral periodic film of Hf12Zr12O48 with 14 Å of vacuum and a dipole correction. It was cut from the crystal's r²SCAN+rVV10 structure (indexed on a cell of 10.024, 5.238 and 5.063 Å at 90.0°, 90.0° and 90.0°), with a face of 5.238 × 10.024 Å at 90.0°. Hf and Zr fill alternate planes, which cross the film. Energies are on a 2×1 k-mesh that is shifted off Γ. Levels are on a 2×2 one with Γ, which can miss a band's edge, and so are HSE06's energies, as differences from r²SCAN+rVV10's. One-shot HSE06 is HSE06's energy and levels on r²SCAN+rVV10's orbitals, without self-consistency. There is no vibrational energy, substrate or electrode. The learned potential PET-MAD, with an electrostatic term of ours, relaxed 1196 arrangements of a face on 5 cuts of the crystal, with the inside held, and then 87 whole films. It also relaxed 15 starts made from the forms that like films take at another thickness or strain, in a smaller cell or in a like compound, or from its own with Hf and Zr exchanged. With steps from PET-MAD, r²SCAN+rVV10 relaxed 6 structures, and this is the lowest that keeps the phase. The others ended +0.10, +0.31, +0.63, +0.90 and -1.05 eV from it. No larger cell was searched, and no other phase unless this film or a like one fell into it. Every atom was free, with no symmetry. The other functionals' values are single points on that structure and on its crystal's. By our own marks, a film keeps its phase if at most a twentieth of its middle layers' bonds break, as few are new, and as vectors they lie within 0.35 Å of the crystal's on average. A bond that moves by over 1.2 Å counts as broken.", "known_errors": ["r²SCAN+rVV10's bare surface energies, as means over Wulff shapes, against 17 measured on oxides, nearly all by calorimetry on powders: 28% off on average (our mark is 25%), and 7 are too large in size; the changes between them are 79% off (mark 50%), and 37 of 49 go the right way. This missed our marks. The measurements disagree too: monoclinic ZrO2 has 3.45 J/m² by its heat of solution (Radha et al., 2009), and 1.93 by that of adsorbing water (Drazin and Castro, 2015).", "r²SCAN+rVV10's shifts of the outer atoms, against 18 from diffraction on TiO2, Al2O3, MgO and ZnO: 64% off on average (our mark is 40%), and 12 are too large in size; 16 of 18 have the right sign. This missed our marks.", "The crystals' ionisation energies in HSE06, one-shot or self-consistent, against 9 from photoemission on oxides and GaN: 7% off on average (our mark is 10%), and 3 are too large in size; the changes between them are 71% off (mark 50%), and 24 of 27 go the right way. This missed our marks.", "A search with twice the effort, from another seed, found a lower form, by over 0.02 J/m², in 0 of 40 bare films that keep their phase. The largest gain was 0.00 J/m², or 0% of their mean surface energy.", "The records give the forms so found, but a film with no such start may have missed as much.", "In PBEsol, Quantum ESPRESSO's energies for each area differ from VASP's by 1.1% on average, in 82 of our bare films.", "On average over the 306 of our bare Hf0.5Zr0.5O2 films that had both, one-shot HSE06 differs from self-consistent HSE06 by 0.2% in the energy for each area, +0.05 eV (+0.6%) in the ionisation energy and +0.13 eV (+2.4%) in the gap."], "doubts": ["It was cut through a plane of cations, which left at least one face grooved or stepped, with its outer plane only partly filled. Its layers here are equal groups of cations in order of their heights as cut, and one may span two planes.", "Some of these results are doubtful; see the notes after them."], "thickness_at_the_crystal's_density_nm": 1.52, "r²SCAN+rVV10_phase": "Of the 100 bonds that its middle has as cut, it has broken 0, and it has made 0 new. As vectors they lie 0.07 Å from the crystal's. The coordination there is 6.8. So it keeps its phase. It is only metastable, as another film that was found lies 1.05 eV a cell (44 meV per cation) lower in r²SCAN+rVV10, at the same lattice. Of the 84 bonds that that one's middle has as cut, it has broken 18, and it has made 6 new. As vectors they lie 0.63 Å from the crystal's. The coordination there is 6.6. So it has left its phase, as it was cut. Of the compound's crystals that we calculated, each turned and strained to fit, the nearest to its middle is monoclinic (P2₁/c), with the atoms a root-mean-square 0.22 Å off, and the next is non-polar orthorhombic (Pbcn), at 0.33 Å. That is no close fit.", "energies": {"about": "The film's energy over that of its crystal, for the area of its two faces, so it's their mean.", "surface_energy_J_per_m2": {"r²SCAN+rVV10": 2.084, "r²SCAN": 1.81, "PBEsol": 1.662, "LDA": 1.907, "one-shot HSE06": 1.656, "spread_as_percent_of_the_main_value": 21}, "the_compound's_usual_phase": "monoclinic (P2₁/c)", "the_film's_energy_over_that_phase's_crystal_meV_per_cation": {"r²SCAN+rVV10": 591.0, "r²SCAN": 535.5, "PBEsol": 495.1, "LDA": 548.1, "one-shot HSE06": 507.4}, "its_own_crystal's_part_of_that_meV_per_cation": {"r²SCAN+rVV10": 22.0, "r²SCAN": 41.3, "PBEsol": 41.1, "LDA": 27.2, "one-shot HSE06": 55.1}}, "r²SCAN+rVV10_stress": {"about": "The film's stress beyond its crystal's, as the mean of its two faces. It's positive where a face would shrink, and x is along the cell's first axis.", "surface_stress_N_per_m": {"xx": -1.16, "yy": 1.25, "xy": 0.0}}, "levels_eV": {"the_top's_vacuum_over_the_bottom's": {"r²SCAN+rVV10": 0.0, "r²SCAN": 0.0, "PBEsol": 0.0, "LDA": 0.0}, "about_the_edges": "Against the vacuum beside each face. The film's own edges are its last filled and first empty levels, wherever in the film they lie. The crystal's edges are those of the bulk, placed by the mean potential at the middle layers' cations, so they leave out surface states and confinement.", "the_film's_own_edges": {"r²SCAN+rVV10": {"top": {"ionisation_energy": 7.1, "electron_affinity": 3.23}, "bottom": {"ionisation_energy": 7.1, "electron_affinity": 3.23}, "gap": 3.87}, "one-shot HSE06": {"top": {"ionisation_energy": 7.85, "electron_affinity": 2.8}, "bottom": {"ionisation_energy": 7.85, "electron_affinity": 2.8}, "gap": 5.05}}, "the_crystal's_edges": {"r²SCAN+rVV10": {"top": {"ionisation_energy": 7.77, "electron_affinity": 3.22}, "bottom": {"ionisation_energy": 7.77, "electron_affinity": 3.22}, "gap": 4.55}, "one-shot HSE06": {"top": {"ionisation_energy": 8.53, "electron_affinity": 2.74}, "bottom": {"ionisation_energy": 8.53, "electron_affinity": 2.74}, "gap": 5.78}}}, "r²SCAN+rVV10_structure": {"about": "Coordinations are Hoppe's effective ones, with their weighted bond lengths. An anion's charge is Bader's, with its hydrogens'. A face's anions are those down to 1.2 Å under its outer layer of cations.", "space_group_within_0.05_A": "Pc", "its_cut_leaves_two_like_faces": true, "the_crystal": {"coordination": 6.9, "bond_A": 2.141, "bader_charge_e": 2.67, "anions": ["8 O on 3 cations at 2.11 Å, -1.33 e", "8 O on 4 cations at 2.18 Å, -1.34 e"]}, "layers_of_cations_from_the_top": {"coordination": [5.6, 6.7, 6.8, 6.8, 6.7, 5.6], "bond_A": [2.086, 2.137, 2.141, 2.141, 2.137, 2.086], "bader_charge_e": [2.6, 2.65, 2.67, 2.67, 2.65, 2.6]}, "each_face's_anions_and_any_foreign_ones_inside": {"top": ["2 O on 2 cations at 1.97 Å, -1.22 e", "4 O on 3 cations at 2.12 Å, -1.30 e", "2 O on 4 cations at 2.19 Å, -1.34 e"], "bottom": ["2 O on 2 cations at 1.97 Å, -1.22 e", "4 O on 3 cations at 2.12 Å, -1.30 e", "2 O on 4 cations at 2.19 Å, -1.34 e"]}, "cell_A": [[5.238, 0.0, 0.0], [0.0, 10.024, 0.0], [0.0, 0.0, 30.4]], "fractional_positions": {"O": "0.2948 0.7062 0.7691; 0.7994 0.7928 0.7688; 0.7355 0.5031 0.7109; 0.2394 0.9995 0.7102; 0.2164 0.4891 0.7077; 0.7179 0.0152 0.7071; 0.7038 0.7540 0.6879; 0.2035 0.7448 0.6876; 0.6203 0.2910 0.6497; 0.1229 0.2075 0.6483; 0.7738 0.5236 0.6256; 0.2727 0.9777 0.6246; 0.2469 0.4754 0.6242; 0.7464 0.0262 0.6233; 0.3904 0.7046 0.6038; 0.8913 0.7933 0.6021; 0.8883 0.2904 0.5645; 0.3857 0.2085 0.5633; 0.7514 0.5239 0.5425; 0.2518 0.9783 0.5416; 0.2745 0.4776 0.5415; 0.7752 0.0244 0.5407; 0.1390 0.7090 0.5202; 0.6353 0.7898 0.5186; 0.6353 0.2898 0.4814; 0.1390 0.2090 0.4798; 0.7752 0.5244 0.4593; 0.2745 0.9776 0.4585; 0.2517 0.4783 0.4584; 0.7513 0.0239 0.4576; 0.3856 0.7085 0.4367; 0.8883 0.7904 0.4355; 0.8912 0.2933 0.3979; 0.3903 0.2047 0.3962; 0.7464 0.5262 0.3767; 0.2468 0.9754 0.3758; 0.2727 0.4778 0.3754; 0.7738 0.0236 0.3745; 0.1229 0.7075 0.3517; 0.6203 0.7910 0.3504; 0.2035 0.2448 0.3124; 0.7038 0.2540 0.3121; 0.7178 0.5152 0.2929; 0.2164 0.9892 0.2924; 0.2393 0.4995 0.2898; 0.7354 0.0032 0.2891; 0.7993 0.2929 0.2312; 0.2946 0.2063 0.2309", "Zr": "0.4833 0.8463 0.7384; 0.9734 0.9121 0.6694; 0.9715 0.3892 0.6667; 0.5453 0.3825 0.5839; 0.5474 0.8759 0.5820; 0.9797 0.3850 0.5009; 0.9797 0.8850 0.4991; 0.5474 0.3759 0.4180; 0.5453 0.8825 0.4161; 0.9715 0.8893 0.3333; 0.9734 0.4121 0.3306; 0.4832 0.3463 0.2616", "Hf": "0.9835 0.6527 0.7357; 0.4739 0.5907 0.6689; 0.4714 0.1087 0.6656; 0.0461 0.1149 0.5836; 0.0481 0.6197 0.5824; 0.4787 0.1121 0.5009; 0.4787 0.6121 0.4992; 0.0481 0.1197 0.4176; 0.0461 0.6150 0.4164; 0.4714 0.6087 0.3345; 0.4738 0.0907 0.3311; 0.9834 0.1527 0.2643"}}, "notes_on_the_results": {"doubts": ["Any faces with which it leaves its phase are passed over, so its faces needn't be those that it has at other thicknesses.", "No barrier towards the lower film was calculated, so this one may only rest on a shoulder on the way there."]}, "run_times": ["a crystal's r²SCAN+rVV10 relaxation in VASP, with steps from PET-MAD, 6 runs (12 to 24 atoms): 246 to 776 s each on 16 vCPUs (AMD EPYC, Intel Xeon).", "a search of the faces with the learned potential PET-MAD, 6 runs (72 atoms): 213 to 472 s each on 16 vCPUs (AMD EPYC, Intel Xeon).", "a film's r²SCAN+rVV10 relaxation in VASP, with steps from PET-MAD, 6 runs (72 atoms): 866 to 1,461 s each on 16 vCPUs (AMD EPYC).", "relaxations with the learned potential PET-MAD, 4 runs (72 atoms): 51 to 101 s each on 8 vCPUs (AMD EPYC, Intel Xeon).", "a film's single points in VASP, in r²SCAN+rVV10, r²SCAN, PBEsol and the LDA, with Bader's charges by critic2 (72 atoms): 1,816 s on 16 vCPUs (AMD EPYC).", "a film's one-shot HSE06 single point in VASP, after one in r²SCAN+rVV10 (72 atoms): 1,323 s on 32 vCPUs (AMD EPYC).", "a crystal's single points in VASP, in r²SCAN+rVV10, r²SCAN, PBEsol and the LDA, with Bader's charges by critic2 (24 atoms): 455 s on 8 vCPUs (AMD EPYC).", "a crystal's one-shot HSE06 single point in VASP, after one in r²SCAN+rVV10, 2 runs (24 atoms): 251 to 337 s each on 16 vCPUs (AMD EPYC).", "a crystal's single points in VASP, in r²SCAN+rVV10, r²SCAN, PBEsol and the LDA, with Bader's charges by critic2, 2 runs (12 to 24 atoms): 322 to 362 s each on 16 vCPUs (AMD EPYC).", "a crystal's one-shot HSE06 single point in VASP, after one in r²SCAN+rVV10 (12 atoms): 210 s on 8 vCPUs (AMD EPYC)."]}